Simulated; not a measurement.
{"formula": "HfTi3P4", "space_group": "P3m1", "property": "optical response and colour of a metal", "method": {"name": "r²SCAN", "program": "dft", "known_error": "In our tests on 21 metals, its reflectance near 633 nm missed the measured one by 4 percentage points in the median, but by 19 to 28 in copper, TiN and AuAl₂, and in an earlier test by 38 in VN."}, "notes": ["The spectrum is that of independent particles, without local fields or spin–orbit coupling. The free electrons' damping isn't calculated, but taken as 0.1 eV. The transitions between bands are smeared by 0.1 eV, and their lifetimes, which would smooth peaks and dips, are left out.", "A reflectance is a flat surface's at normal incidence, and the colour is that of its mirror reflection in daylight. They and ε are means over polarisations. The film is free-standing and has that mean ε, and the sunlight is AM1.5G. The sphere is far smaller than the wavelength, and a value for a range is a mean over photon energy.", "The lowest plasmon is taken as the first energy at which ε₁ rises through zero with an ε₂ under 2, or under 5 if that zero is sharp. The strongest peak of energy loss can lie far higher. Over 8 eV ε₁ often grazes zero, so the plasmon can be many eV wide, and another zero could have counted. Its energy hasn't been tested against measurement."], "values": {"unscreened_plasma_energy_of_free_electrons_eV": 2.81, "least_unscreened_plasma_energy_over_polarisations_eV": 2.06, "polarisation_of_plasmon_and_onset": "across c", "lowest_plasmon_eV": 19.78, "interband_onset_eV": null, "reflectance_percent": {"450 nm": 45, "550 nm": 47, "633 nm": 53, "650 nm": 54}, "permittivity_at_633_nm": {"ε1": -1.7, "ε2": 18}, "interband_ε2": {"0.5 eV": 45, "0.75 eV": 43, "1 eV": 36, "1.25 eV": 30, "1.5 eV": 31, "2 eV": 17, "3 eV": 13, "5 eV": 9.9}, "plasmonic_quality_−ε1/ε2_at_633_nm": 0.1, "colour_CIELAB": {"L*": 75, "a*": 3, "b*": 3, "C*": 5}, "sunlight_absorbed_by_an_opaque_piece_percent": 46, "daylight_through_a_10_nm_film_percent": 29, "width_of_hyperbolic_range_eV": 0.0, "absorption_of_a_small_sphere_in_water_um2_per_um3": {"400 to 700 nm": 15, "700 to 1350 nm": 5.0}, "mean_interband_ε2_from_800_to_2500_nm": 37}, "structure": {"cell": {"a": 3.546, "c": 11.839}, "sites": [["Hf", "1a", 0, 0, 0], ["Ti", "1a", 0, 0, 0.2725], ["Ti", "1b", "1/3", "2/3", 0.4985], ["Ti", "1b", "1/3", "2/3", 0.7603], ["P", "1a", 0, 0, 0.6292], ["P", "1b", "1/3", "2/3", 0.1413], ["P", "1c", "2/3", "1/3", 0.3854], ["P", "1c", "2/3", "1/3", 0.872]], "relaxed_in": "r²SCAN", "starting_structure": "a calculated one from the Open Quantum Materials Database"}, "ground_state": {"method": "r²SCAN", "program": "dft", "energy_above_hull_meV_per_atom": 7, "magnetic_order": "none"}, "notes_on_the_results": {"notes": ["The free electrons' plasma energy is 2.81 eV (3.1 across c and 2.1 along c). The plasmon is given for light polarised across c, where the crystal conducts best. That polarisation's ε₁ first rises through zero at 0.65 eV, but with an ε₂ of 45 that is too damped to count as a plasmon. The lowest zero that is sharp, or has little loss, is the plasmon at 19.78 eV.", "For light polarised across c, the ε₂ of the transitions between bands is already over 1 at 0.3 eV, the lowest energy that is looked at, so no onset is given. A clear window, in which it stays under 1 just above the plasmon, is looked for only where the plasmon lies under 5 eV.", "At 633 nm, by axis, ε is 1.2 + 16i across c and −7.6 + 22i along c. Depending on the polarisation, it reflects 48% across c and 63% along c, a contrast of 14 points by the unrounded values.", "The absorption of a small sphere of it in water has no strong, clear peak between 0.5 and 5 eV, but rises to 50 μm² per μm³ by 5 eV. The sphere's plasmon needs ε₁ near −3.5 and a small ε₂.", "From 1.53 eV to 3.03 eV, ε₁ is negative for one polarisation and positive for another, and that is the widest of several such stretches. But to count as hyperbolic it has to be larger in size than ε₂ in both, and no such range is 0.05 eV wide. Within that stretch it comes nearest at 2.60 eV, where ε is 5.4 + 13i across c and −3.5 + 14i along c."]}, "run_times": {"this_property": ["r²SCAN single point with independent-particle optics (8 atoms, 576 k-points, 103 bands, k·p interpolation between the k-points): 87 s on 4 vCPUs (AMD EPYC)."]}}